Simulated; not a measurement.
{"formula": "Cs2Ti(IO3)6", "space_group": "R-3", "property": "electric field gradients and quadrupole couplings", "method": {"name": "r²SCAN", "program": "dft", "known_error": "In our tests on 74 crystals, 83 quadrupole couplings of various elements lay typically 10% from the measured ones, and within 25% four times in five, though small ones can be far off."}, "notes": ["The gradients are for atoms at rest. Vzz is the tensor's principal value of largest size. A coupling is the size of eQVzz/h, for the isotope's tabulated quadrupole moment Q (Stone, IAEA, INDC(NDS)-0833, 2021). A site's number counts its element's sites in the structure's order.", "Spin–orbit coupling is left out, which can move the gradients at and beside I. In our tests it moved some heavy elements' by next to nothing, and Bi's in Bi₂Se₃ by over half.", "The remaining notes are on the crystal's structure and ground state.", "In a wide-gap oxide of Ti, V, Nb, Ta, Mo or W, the gap in r²SCAN is typically 0 to 15% below the measured edge of absorption, by our tests."], "structure": {"cell": {"a": 11.715, "c": 11.699}, "sites": [["Cs", "6c", 0, 0, 0.3364], ["Ti", "3a", 0, 0, 0], ["I", "18f", 0.0244, 0.4061, 0.7741], ["O", "18f", 0.0359, 0.5736, 0.3623], ["O", "18f", 0.0468, 0.1492, 0.1016], ["O", "18f", 0.0554, 0.535, 0.1311]], "relaxed_in": "r²SCAN", "starting_structure": "a measured one from the Crystallography Open Database"}, "values": {"sites": {"Cs": {"Vzz_1e21_V_per_m2": 4.23, "asymmetry": 0.0, "isotope": "133Cs", "quadrupole_coupling_size_MHz": 0.351, "highest_NQR_line_MHz": 0.075}, "Ti": {"Vzz_1e21_V_per_m2": 0.008, "asymmetry": 0.0, "isotope": "49Ti", "quadrupole_coupling_size_MHz": 0.047, "highest_NQR_line_MHz": 0.01}, "I": {"Vzz_1e21_V_per_m2": -56.0, "asymmetry": 0.38, "Vzz_axis": "at 54° to its shortest bond (to O)", "isotope": "127I", "quadrupole_coupling_size_MHz": 931, "highest_NQR_line_MHz": 272}, "O1": {"Vzz_1e21_V_per_m2": 13.8, "asymmetry": 0.04, "isotope": "17O", "quadrupole_coupling_size_MHz": 8.57, "highest_NQR_line_MHz": 2.57}, "O2": {"Vzz_1e21_V_per_m2": 13.0, "asymmetry": 0.11, "isotope": "17O", "quadrupole_coupling_size_MHz": 8.04, "highest_NQR_line_MHz": 2.41}, "O3": {"Vzz_1e21_V_per_m2": 15.4, "asymmetry": 0.08, "isotope": "17O", "quadrupole_coupling_size_MHz": 9.56, "highest_NQR_line_MHz": 2.86}}}, "ground_state": {"method": "r²SCAN", "program": "dft", "energy_above_hull_meV_per_atom": 0, "magnetic_order": "none"}, "notes_on_the_results": {"notes": ["By Löwdin's projections, I's p orbital along the axis of Vzz holds 1.15 electrons, and the two across it 0.83 each on average. These counts move charge from anions to cations, so they compare only between sites with like neighbours, and to about 0.03 electron. In our tests such counts followed large changes of a gradient, but not always those of about 10%."]}, "run_times": {"this_property": ["r²SCAN single point with electric field gradients (27 atoms, 100 k-points): 12 s on 16 vCPUs (AMD EPYC).", "r²SCAN single point (27 atoms, 100 k-points): 16 s on 16 vCPUs (AMD EPYC).", "Together these used 7.5 vCPU-minutes."]}}